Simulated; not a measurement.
{"formula": "ZnS", "space_group": "F-43m", "property": "sound speeds, the Debye temperature, and rough estimates of the thermal conductivity", "method": {"name": "Christoffel's equation for sound, starting from the crystal as relaxed in rev-vdW-DF2", "program": "VASP 6.6.1", "run_in": "rev-vdW-DF2", "by_quantity": ["Debye temperature, longitudinal speed of sound, transverse speed of sound: rev-vdW-DF2, from the elastic constants"], "in_general": "The elastic constants, from strained cells in the ground state's own method, give the speeds and the Debye temperature. Cahill's model gives the conductivity of a glass, and Slack's formula a rough one for the crystal, with no scattering calculated and the anharmonicity guessed from Poisson's ratio. In our test on 51 measured crystals, with r²SCAN's elastic constants, Slack's was typically off by a factor of 2.6, either way. The ground state's own program gives the stresses. Our own scripts fit the elastic constants to them, and apply the published formulas."}, "structure": {"cell": {"a": 5.41}, "sites": [["Zn", "4a", 0, 0, 0], ["S", "4c", 0.25, 0.25, 0.25]], "relaxed_in": "rev-vdW-DF2", "starting_structure": "a measured one from the Crystallography Open Database"}, "values": {"longitudinal_sound_speed_of_a_polycrystal_in_km/s": 5.35, "shear_sound_speed_of_a_polycrystal_in_km/s": 2.84, "Debye_mean_of_the_sound_speeds_in_km/s": 3.14, "highest_sound_speed_in_any_direction_in_km/s": 5.74, "lowest_sound_speed_in_any_direction_in_km/s": 2.21, "acoustic_impedance_of_a_polycrystal_in_MRayl": 21.9, "Debye_temperature_from_the_elastic_constants_in_K": 345, "least_lattice_thermal_conductivity_at_300_K_by_Cahill's_model_in_W/(m_K)": 0.76, "lattice_thermal_conductivity_at_300_K_by_Slack's_formula_in_W/(m_K)": 11.0}, "notes_on_the_results": {"notes": ["Sound, from the elastic constants by VASP's rev-vdW-DF2: in a polycrystal 5.35 km/s lengthwise and 2.84 in shear, from a bulk modulus of 72.8 GPa, a shear modulus of 33.0 GPa and a density of 4.09 g/cm³. Its acoustic impedance is 21.9 MRayl.", "The three waves' speeds in km/s are 4.93, 3.37 and 3.37 along a. Over all directions they range from 2.21 to 5.74.", "Debye temperature: 345 K, from a mean speed of 3.14 km/s, which is over the single crystal's directions and weights the slowest waves most.", "Cahill's model gives 0.76 W/(m K) at 300 K for the conductivity that its lattice would have as a glass, which is roughly the least that it could have.", "Slack's formula gives 11 W/(m K) at 300 K, for 2 atoms in the primitive cell and a Grüneisen parameter of 1.79, which is only guessed from Poisson's ratio, 0.30. No scattering of phonons was calculated."]}, "run_times": {"this_calculation": ["The learned potential PET-OMat, finite-difference Hessian to precondition DFT's relaxation, 2 runs (2 atoms): 7 s each on 4 vCPUs (Intel Xeon).", "VASP, rev-vdW-DF2 relaxation in a fixed cell for the elastic constants, 2 runs (2 atoms, 432 k-points, 2 steps): 32 s to 2.0 min each on 16 vCPUs (AMD EPYC).", "Together these used 42 vCPU-minutes."]}}